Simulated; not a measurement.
{"formula": "Pu(HPO3)2", "space_group": "P-3m1", "property": "magnetic ordering temperature, exchange couplings and magnons", "method": {"name": "r²SCAN+rVV10 fit to collinear orders' energies, with a classical Monte Carlo", "program": "The DFT code and UppASD 6.0.2", "known_error": "Our tests had too few crystals with such spins to give its error."}, "notes": ["These values belong to the calculated collinear order, which may well not be the real one, and another order would have others.", "The Curie–Weiss temperature is much rougher than an ordering temperature, and can have the wrong sign where couplings compete.", "With the same couplings, quantum spins S would have mean-field and Curie–Weiss temperatures (S + 1)/S times as large as these classical ones.", "The remaining notes are on the crystal's structure and ground state.", "A partly filled 5f shell has several states in r²SCAN, and a calculation can end in one that is up to 0.1 eV per atom above the lowest, with another gap and another ranking of the magnetic orders.", "r²SCAN puts the filled 5f levels of plutonium too high and the empty ones too low, so the real gap may be much wider than r²SCAN's, as it was by 1.5 to 2 eV in our tests of three dioxides.", "With spin–orbit coupling a gap in r²SCAN+rVV10 is usually too narrow, so it needn't be nearer the real one than the gap without.", "r²SCAN+rVV10 can choose the wrong magnetic order, or give one to a crystal that really has none."], "caution": "Some of these results are doubtful; see the notes after them.", "values": {"neel_temperature_K": null}, "structure": {"cell": {"a": 5.716, "c": 5.206}, "sites": [["Pu", "1a", 0, 0, 0], ["H", "2d", "1/3", "2/3", 0.5894], ["P", "2d", "1/3", "2/3", 0.321], ["O", "6i", 0.1859, 0.8141, 0.2368]], "relaxed_in": "r²SCAN+rVV10", "starting_structure": "a calculated one, made by putting other elements into a structure from the Materials Project or the Crystallography Open Database and relaxing it with the learned potential PET-OMat"}, "ground_state": {"method": "r²SCAN+rVV10", "program": "dft", "energy_above_hull_meV_per_atom": 88, "magnetic_order": "antiferromagnetic", "kind_of_order_is_decided_in_this_method": false}, "notes_on_the_results": {"notes": ["Because of the f moments of Pu, none of the figures below is given as a value.", "The couplings are from the energies of collinear orders, with the relaxed crystal held. 6 runs were made, in cells of up to 22 atoms. The k-meshes have 36 points. The order's distortion, which is averaged out of the structure, is left out of these runs too. It lowers the calculated order, so the model can understate that order's stability and its ordering temperature.", "They are fitted to E = −Σ J e·e over pairs of unit vectors, so a positive J favours parallel spins. There are 3 couplings, out to 7.7 Å, which take in those of longer bonds. They have as many terms as there are energies, so nothing tests the fit. The spins are Pu 4.0 μB, by the orders' net moments. Spin–orbit coupling is left out, and the functional describes the f moments of Pu badly, so what follows may be far from the truth.", "The chief couplings in meV, each with the first atom's number of such neighbours and how their spins lie: Pu–Pu −22.3 (2 at 5.21 Å, opposed), +7.4 (6 at 5.72 Å, 67% opposed), +3.7 (12 at 7.73 Å, 33% opposed).", "All of one atom's couplings add up to: Pu +44.6 meV. In such a sum each counts as positive where it favours this order. In the model, parallel spins lie 0.17 meV per spin above this order, with the structure held.", "This order isn't quite stable in the model, but cooling it in UppASD finds nothing that is lower by a thousandth of its energy.", "In a classical Monte Carlo (UppASD) it orders at 11 K, against 173 K in mean field. In two directions or three the order has next to no stiffness against a slow twist, since its couplings are weak there, or cancel. The Monte Carlo's figure then rests on what little holds the order together, and on the shape of the sample that was simulated, so it isn't given as a value. Whether and where the real crystal orders would also depend on quantum fluctuations and on the anisotropy, which is left out. The Curie–Weiss temperature is +171 K for these classical spins.", "Magnons, by UppASD's linear spin-wave theory without anisotropy: their band is 30 meV wide, and long waves travel at 1.3 km/s in the fastest direction. The long waves' speed in the slowest direction couldn't be settled.", "The remaining notes are on the crystal's structure and ground state.", "The crystal's relaxation moved far from the starting structure.", "The ground state's moments on plutonium are the spins alone, without the orbital moments that spin–orbit coupling brings. The real moments on plutonium, and their order, may be quite different, or they may vanish.", "The magnetic order is undecided, since the lowest states are too close to rank with confidence.", "The gap depends on the order: in r²SCAN+rVV10 and on the same k-points, another state, with a net moment of 4.0 μB per formula unit, has a gap that is 0.30 eV narrower.", "In its magnetic order, a distortion strains the crystal by up to 1.6% and shifts atoms by up to 0.08 Å, which is averaged out in the structure that is given."]}, "run_times": {"this_property": ["r²SCAN+rVV10 single point, 4 runs (22 atoms, 36 k-points, spin-polarised): 32 to 60 s each on 16 vCPUs (Intel Xeon), summing to 3.0 min.", "r²SCAN+rVV10 single point, 2 runs (22 atoms, 36 k-points, spin-polarised): 54 to 84 s each on 4 vCPUs (Intel Xeon).", "UppASD, classical Heisenberg Monte Carlo temperature scan with the model's ground state and spin waves (2 spins and 20 couplings per cell, supercells of some thousands of spins): 21 s on 16 vCPUs (AMD EPYC).", "Together these used 62 vCPU-minutes."]}}